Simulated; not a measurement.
{"formula": "SrPtAl3", "space_group": "I4mm", "property": "relaxed structure and formation energy", "method": {"name": "r²SCAN", "program": "dft", "known_error": "On alloys and other crystals with few anions or none in our tests, it missed measured formation enthalpies by 0.05 eV per atom and volumes by 1.5% on average. Its competing phases and elements may have used any of our builds. Put on one zero, their energies agreed within 0.13 meV per atom in nine of ten, but about one magnetic run in fifty ended in another state."}, "notes": ["A learned potential took the relaxation's first steps, and DFT finished it. No distortion of lower symmetry was looked for, except any that an order of spins or orbitals brings, so the crystal may be unstable against one.", "The values with spin–orbit coupling rest on a further run, with no atom moved. All the others leave it out.", "The hull is built from a list of measured and predicted phases of these elements, in the same method. Most of those were relaxed by a learned potential and then loosely by DFT, which in a few left the potential's cell as it was.", "In our tests the cohesive energies of 22 transition metals missed by 0.4 eV per atom on average, and a compound carries its elements' errors in proportion.", "The states at the Fermi level are averaged over about 0.1 eV.", "A label such as Al1 counts that element's sites, in the structure's order.", "The formation energy is relative to fcc Sr (ferromagnetic in r²SCAN, unlike the real metal; the moments lower that metal by about 8 meV per Sr atom), fcc Pt and fcc Al.", "Our list of phases has no other structure of this formula, so none was compared."], "values": {"formation_energy_eV_per_atom": -0.728, "energy_above_hull_meV_per_atom": 65, "cohesive_energy_eV_per_atom": 4.38, "band_gap_eV": 0.0, "states_at_fermi_level_per_eV_per_atom": 0.4, "unenhanced_sommerfeld_coefficient_mJ_per_K2_per_mol_of_atoms": 0.94, "density_g_per_cm3": 5.82, "volume_Å3_per_atom": 20.77, "magnetic_order": "none", "formation_energy_with_spin_orbit_eV_per_atom": -0.719, "band_gap_with_spin_orbit_eV": 0.0, "states_at_fermi_level_with_spin_orbit_per_eV_per_atom": 0.4, "dimensions_of_bonding": 3, "is_polar": true, "nearest_neighbours_Å": {"Pt–Al": 2.51, "Sr–Al": 3.27}, "neighbours": {"Sr": "12 Al (4 at 3.27, 4 at 3.46 and 4 at 3.53 Å) and 4 Pt at 3.39 Å", "Pt": "5 Al (1 at 2.51 and 4 at 2.53 Å) and 4 Sr at 3.39 Å", "Al1": "1 Pt at 2.51 Å, 4 Al at 2.75 Å and 4 Sr at 3.27 Å", "Al2": "2 Pt at 2.53 Å, 6 Al (2 at 2.75 and 4 at 3.08 Å) and 4 Sr (2 at 3.46 and 2 at 3.53 Å) [distorted cuboctahedron]"}, "lowest_mixture_of_other_formulas": [{"formula": "Sr2Pt3Al8", "space_group": "P4_2/nmc", "share_of_atoms": 0.8, "formation_energy_eV_per_atom": -0.875, "structure_is_from": "OQMD"}, {"formula": "Sr4Al5", "space_group": "P6_3/mmc", "share_of_atoms": 0.139, "formation_energy_eV_per_atom": -0.282, "structure_is_by_analogy": true}, {"formula": "SrPtAl2", "space_group": "Cmcm", "share_of_atoms": 0.061, "formation_energy_eV_per_atom": -0.888, "structure_is_by_analogy": true}], "energy_above_that_mixture_meV_per_atom": 65}, "structure": {"cell": {"a": 4.359, "c": 10.928}, "sites": [["Sr", "2a", 0, 0, 0], ["Pt", "2a", 0, 0, 0.3712], ["Al", "2a", 0, 0, 0.6007], ["Al", "4b", 0, 0.5, 0.2543]], "relaxed_in": "r²SCAN", "before_relaxation": {"source": "a calculated one from the Open Quantum Materials Database", "space_group": "I4mm", "cell": {"a": 4.374, "c": 10.985}, "sites": [["Sr", "2a", 0, 0, 0], ["Pt", "2a", 0, 0, 0.3719], ["Al", "2a", 0, 0, 0.601], ["Al", "4b", 0, 0.5, 0.2541]]}}, "notes_on_the_results": {"notes": ["The relaxed crystal is itself among the listed phases, one from OQMD.", "No moments survive from a start with parallel spins."]}, "run_times": {"relaxation_and_ground_state": ["The learned potential PET-MAD, first guess at the structure, which DFT may not use (5 atoms): 11 s on 4 vCPUs (Intel Xeon).", "r²SCAN single point, 4 runs (5 atoms): from 4 s (75 k-points, spin-polarised) to 18 s (864 k-points) on 4 vCPUs, summing to 34 s.", "r²SCAN relaxation, 2 runs (5 atoms): 15 s (400 k-points, 6 steps) and 15 s (864 k-points, 5 steps) on 4 vCPUs.", "r²SCAN single point with band energies (5 atoms, 512 k-points, bands at 184 k-points): 10 s on 4 vCPUs (Intel Xeon 6975P-C).", "r²SCAN single point with density of states (5 atoms, 243 k-points, 1,944-point k-mesh for the density of states): 6 s on 4 vCPUs (AMD EPYC 9R45).", "r²SCAN+SOC single point with density of states (5 atoms, 243 k-points, 1,944-point k-mesh for the density of states): 24 s on 4 vCPUs (Intel Xeon 6975P-C).", "Together these used 7.7 vCPU-minutes."]}}